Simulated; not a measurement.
{"formula": "Ti2ZnIn", "space_group": "P4/mmm", "property": "electric field gradients and quadrupole couplings", "method": {"name": "r²SCAN", "program": "dft", "known_error": "In our tests on 74 crystals, none a known magnet or with a U, 83 quadrupole couplings lay typically 10% from the measured ones, but small ones can be far off, and in four salts with nearly degenerate d orbitals Fe's Mössbauer splittings were mostly 1.6 to 3 times too large."}, "notes": ["The gradients are for atoms at rest. Vzz is the tensor's principal value of largest size. A coupling is the size of eQVzz/h, for the isotope's tabulated quadrupole moment Q (Stone, IAEA, INDC(NDS)-0833, 2021).", "Spin–orbit coupling is left out, which can move the gradients at and beside In. In our tests it moved some heavy elements' by next to nothing, and Bi's in Bi₂Se₃ by over half.", "The gradients are those of the magnetic state, whose order, uneven filling of the orbitals or slight distortion can give a site a gradient or an asymmetry that the structure's symmetry forbids. Where it makes a site's atoms differ, the largest is given. An NQR line leaves out the hyperfine field of that order, which would split it.", "The remaining notes are on the crystal's structure and ground state.", "r²SCAN can give a metal moments that are too large, or that the real one lacks, and can choose the wrong order."], "caution": "Some of these results are doubtful; see the notes after them.", "values": {"sites": {"Ti": {"Vzz_1e21_V_per_m2": 0.74, "asymmetry": 0.81, "isotope": "49Ti", "quadrupole_coupling_size_MHz": 4.42, "highest_NQR_line_MHz": 0.879}, "Zn": {"Vzz_1e21_V_per_m2": -6.08, "asymmetry": 0.0, "isotope": "67Zn", "quadrupole_coupling_size_MHz": 17.9, "highest_NQR_line_MHz": 5.38}, "In": {"Vzz_1e21_V_per_m2": -13.8, "asymmetry": 0.0, "Vzz_axis": "along c", "isotope": "115In", "quadrupole_coupling_size_MHz": 258, "highest_NQR_line_MHz": 43.0}}}, "structure": {"cell": {"a": 4.032, "c": 4.271}, "sites": [["Ti", "2e", 0, 0.5, 0.5], ["Zn", "1a", 0, 0, 0], ["In", "1c", 0.5, 0.5, 0]], "relaxed_in": "r²SCAN", "starting_structure": "a calculated one from the Alexandria database"}, "ground_state": {"method": "r²SCAN", "program": "dft", "energy_above_hull_meV_per_atom": 0, "magnetic_order": "antiferromagnetic"}, "notes_on_the_results": {"notes": ["By Löwdin's projections, In's p orbital along the axis of Vzz holds 1.08 electrons, and the two across it 0.98 each on average. These counts move charge from anions to cations, so they compare only between sites with like neighbours, and to about 0.03 electron. In our tests an imbalance of under 0.2 electron followed the gradient poorly.", "At Ti and Zn, a coarser mesh of k-points may change the gradient by up to a quarter, or by 0.04 × 10²¹ V/m² where it is small.", "Where the asymmetry is near 1, Vzz's sign and axis say little."]}, "run_times": {"this_property": ["r²SCAN single point with electric field gradients, 2 runs (8 atoms, spin-polarised): 15 s (1,280 k-points) and 30 s (2,800 k-points) on 16 vCPUs (AMD EPYC).", "r²SCAN single point (8 atoms, 576 k-points, spin-polarised): 32 s on 4 vCPUs (AMD EPYC).", "Together these used 14 vCPU-minutes."]}}